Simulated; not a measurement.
{"formula": "Rb4Ce3BiS8", "space_group": "R-3m", "property": "band gap", "method": {"name": "HSE06, without phonons or spin–orbit coupling", "program": "dft", "known_error": "We have no test on such magnets, and in our tests on 44 magnetic insulators of 3d metals HSE06 missed the measured gap by 0.7 eV on average."}, "notes": ["Whether the gap is direct is left open, since the calculated cell is nearly 4 copies of a smaller one, whose bands it folds together.", "Spin–orbit coupling, which is left out, may narrow this gap.", "In our tests on 266 insulators with bismuth, it took 0.45 eV off the gap in the median, and up to 1.7.", "HSE06 with spin–orbit coupling isn't set up here for magnets.", "The remaining notes are on the crystal's structure and ground state.", "r²SCAN leaves the 4f electron of trivalent Ce at the Fermi level, which can make an insulator a metal. A partly filled 4f shell has several states in r²SCAN, and a calculation can end in one that is up to 0.1 eV per atom above the lowest.", "The ground state's two gaps alone don't show whether spin–orbit coupling has inverted the bands.", "r²SCAN+rVV10 can choose the wrong magnetic order, or give one to a crystal that really has none."], "caution": "The crystal's structure or ground state is in some doubt; see the notes after the results.", "values": {"band_gap_eV": 3.18, "gap_type": null, "least_direct_gap_eV": null, "band_gap_with_spin_orbit_eV": null}, "structure": {"cell": {"a": 8.436, "c": 22.819}, "sites": [["Rb", "3a", 0, 0, 0], ["Rb", "9e", 0.5, 0, 0], ["Ce", "9d", 0.5, 0, 0.5], ["Bi", "3b", 0, 0, 0.5], ["S", "6c", 0, 0, 0.2331], ["S", "18h", 0.1677, 0.8323, 0.0997]], "relaxed_in": "r²SCAN+rVV10", "starting_structure": "a calculated one from the Alexandria database"}, "ground_state": {"method": "r²SCAN+rVV10", "program": "dft", "energy_above_hull_meV_per_atom": 0, "band_gap_eV": 0.9, "band_gap_with_spin_orbit_eV": 0.59, "magnetic_order": "ferrimagnetic", "kind_of_order_is_decided_in_this_method": false}, "notes_on_the_results": {"notes": ["The remaining notes are on the crystal's structure and ground state.", "The magnetic order is undecided, since the states that were compared may fill their orbitals differently."]}, "run_times": {"this_property": ["HSE06 single point with band energies (16 atoms, 16 k-points, bands at 3 k-points, spin-polarised): 8.3 min on 16 vCPUs (Intel Xeon)."]}}